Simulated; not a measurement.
{"formula": "MoAl5", "space_group": "P6_322", "property": "surface energy and work function", "of": {"face": "(1 0 -1 0)", "termination": "half a plane of Al, with MoAl3 at 1.42 Å beneath it as cut"}, "method": {"name": "r²SCAN on a slab", "program": "dft", "known_error": "In our r²SCAN tests, work functions were 0.2 eV too low on average and up to 0.7 (37 faces of 16 crystals), and five elements' mean surface energies within 21% of measurement; compounds' are untested."}, "notes": ["The surface stress is rough: in our test on one face of a metal, it went from 0.8 to 1.9 N/m with the mesh and the thickness.", "The cut leaves half of one plane on each side, and a face that ends in a whole plane can have very different values.", "The cut breaks 46.5 Al–Al (2.74 to 2.85 Å) and 13.9 Mo–Al (2.74 to 2.81 Å) bonds per nm², for the two new faces together.", "The slab is bare and stoichiometric. A learned potential (PET-OMat) chose its cut and starting positions, from which r²SCAN relaxed it. A reconstruction may have been missed, and no other thickness was tried."], "structure": {"cell": {"a": 4.873, "c": 8.83}, "sites": [["Mo", "2c", "1/3", "2/3", 0.25], ["Al", "2b", 0, 0, 0.25], ["Al", "2d", "1/3", "2/3", 0.75], ["Al", "6g", 0.6629, 0, 0]], "relaxed_in": "r²SCAN", "starting_structure": "a measured one from the Crystallography Open Database", "slab": {"atoms": 36, "thickness_A": 12.7, "surface_cell": {"a": 4.87, "b": 8.83, "gamma": 90.0}}}, "values": {"surface_energy_J_per_m2": 1.7, "work_function_eV": 4.24, "tensile_surface_stress_averaged_over_directions_N_per_m": 0.6, "outer_atoms_move_out_from_slab_middle_A": {"Al": {"least": -0.32, "greatest": -0.17}}}, "ground_state": {"method": "r²SCAN", "program": "dft", "energy_above_hull_meV_per_atom": 0, "magnetic_order": "none"}, "notes_on_the_results": {"notes": ["Another cut of this face gives 1.74 J/m², as the mean of its two sides."]}, "run_times": {"this_property": ["The learned potential PET-OMat, first guess at the structure, which DFT may not use (12 atoms): 8 s on 4 vCPUs (Intel Xeon).", "The learned potential PET-OMat, screening and relaxations of candidate slabs, 3 runs (at most 112 atoms): from 29 s (1 face) to 3.2 min (14 faces) on 16 vCPUs (AMD EPYC), summing to 4.4 min.", "r²SCAN relaxation in a fixed cell, 4 runs (cell with vacuum): from 31 s (24 atoms, 64 k-points, 5 steps) to 5.2 min (60 atoms, 25 k-points, 5 steps) on 16 vCPUs, summing to 11 min.", "r²SCAN single point, 6 runs: from 9 s (24 atoms, 144 k-points, cell with vacuum) to 83 s (60 atoms, 49 k-points, cell with vacuum) on 16 vCPUs, summing to 4.2 min.", "r²SCAN single point (12 atoms, 1,152 k-points): 15 s on 4 vCPUs (AMD EPYC).", "Together these used 5.3 vCPU-hours.", "These runs were for 4 cuts of its faces together."]}}